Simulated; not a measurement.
{"material": "amorphous SiO₂/largely crystalline HfO₂ with an oxide layer of 50% Mg and 50% W", "family": "dipole layers between amorphous silica and largely crystalline hafnia", "design": {"dopant": "Mg", "codopant": "W", "share": 50}, "added_cations_1e14_per_cm2": {"Mg": 3.63, "W": 3.63}, "method": "Learned potentials made this structure. NEP89 quenched the two films, and PET-MAD relaxed them, and then, with every mass set to 25 u, melted the middle of the stack at 5000 K, held it at 3200 K for 4.5 ps, cooled it to 1400 K in 9 ps and then to 100 K, and relaxed it. r²SCAN at 500 eV (PAW, Γ point, dipole correction) then relaxed it for up to 12 steps, towards 0.12 eV/Å. Atoms tagged 0 stayed where the potentials put them, and those tagged 2 moved as one body. The undoped stacks' and crystalline oxides' values were calculated beforehand in the DFT code, with the same PAW files. A threshold shift is the vacuum step of a blank, which is the same stack with a layer of HfO₂, less this stack's.", "check_against_measurements": "This method missed its check: for six elements, differences between mean shifts were 0.32 V off, where 0.25 was allowed and predicting no change gives 0.44. That supports a large change's direction, and not its size. The other quantities are unchecked. No measured shift was compared for W.", "limits": "There is no silicon channel, gate metal or fixed charge, and the layer was put at the interface by hand. The potentials have no explicit long-range electrostatics. PET-MAD's energies favour large dipoles more than r²SCAN's do, so it probably exaggerates differences between layers. The slab's free faces can set its gap. The melt's height is fixed by an assumed volume for each oxide, which the added thickness mostly repeats.", "note": "This is one small glass. Its step scatters from glass to glass by 0.6 to 1.2 V, depending on the layer, so only the mean of many is a prediction. A state's shares are as the DFT code divides it among the atoms, and another division would give other shares.", "zero_of_the_shifts": "The blank only adds HfO₂ to HfO₂, which should shift nothing, yet its vacuum step lies 0.26 ± 0.05 V from that of the stack with no layer, for an unknown cause. So the zero of these shifts is unsure by about that much, and those from the blank were mostly more negative than the measured ones. This layer's mean shift is negative from the blank and positive from the stack with no layer, so the calculation doesn't show which way it moves a threshold.", "threshold_shift_of_all_cells_V": {"mean": -0.218, "standard_error": 0.084, "cells": 128, "mean_from_the_stack_with_no_layer": 0.047}, "r2SCAN": {"vacuum_step_hafnia_less_silica_eV": -1.575, "slab_gap_eV": 2.984, "highest_filled_state_shares": {"O": 0.96, "Si": 0.0, "Hf": 0.04, "W": 0.0, "Mg": 0.0}, "lowest_empty_state_shares": {"O": 0.36, "Si": 0.01, "Hf": 0.05, "W": 0.58, "Mg": 0.01}, "threshold_shift_V": -0.202, "largest_force_left_eV_per_angstrom": 0.064, "dopants": {"Mg": {"effective_coordination_number": 4.28, "oxygen_bond_angstrom": 2.008, "share_of_its_oxygens_on_Si": 0.36, "share_of_its_oxygens_on_Hf": 0.64}, "W": {"effective_coordination_number": 4.5, "oxygen_bond_angstrom": 1.841, "share_of_its_oxygens_on_Si": 0.11, "share_of_its_oxygens_on_Hf": 0.72}}, "Si_O_Si_bridges": 43, "oxygens_on_one_Si": 10, "O_O_bonds": 0}, "structure_from_the_learned_potentials": {"cell_angstrom": [10.5, 10.5, 30.0], "elements": "O O Si O Si Si Si O O O O Si O O O O O O O Si O Si O Si O Si Si O O Si O Si O O O O O Si O O Si O Si Si O O Si O O O O Si Si O O O Si O Si O O O O O O O O Si O Si Si O O O O O Hf O O Hf Hf Hf O O Hf O O O O O Hf O O Hf Hf Hf Hf O O O O O Hf O Hf O O O Hf O O O O O O O Hf Hf Hf Hf Hf O Hf Hf O O O O O O Hf O O Hf O O O Hf O O Hf O O O O W O Mg O W O O O W O Mg O O O O O O Mg W O O O Mg", "tags": "101011100100100101101010100100100100001110111010000001001110011101100010112121111111211222211212121111211221211222221111112121111111211112211111111111111111111111111111", "positions_angstrom": [[3.512, 1.316, 10.13], [4.858, 1.587, 7.737], [5.161, 7.096, 9.509], [4.294, 5.002, 6.815], [10.467, 2.666, 11.866], [2.746, 1.303, 11.578], [4.409, 7.32, 12.284], [9.667, 4.363, 6.22], [8.791, 8.791, 8.363], [1.28, 1.916, 11.351], [9.619, 6.216, 7.883], [8.195, 3.984, 6.84], [4.632, 6.498, 10.907], [8.882, 0.385, 5.268], [7.023, 5.058, 6.484], [9.934, 3.488, 10.553], [2.601, 3.229, 6.004], [2.554, 10.325, 12.173], [7.504, 2.604, 10.746], [2.325, 1.642, 6.104], [0.855, 9.017, 13.73], [7.65, 1.052, 6.114], [3.305, 9.297, 14.606], [9.894, 7.629, 8.619], [5.397, 8.662, 12.255], [5.708, 5.776, 7.072], [1.197, 8.036, 6.344], [9.72, 6.179, 12.56], [0.794, 8.129, 7.941], [0.125, 5.529, 6.789], [6.084, 8.413, 9.785], [8.999, 10.402, 8.369], [2.305, 1.253, 7.708], [2.883, 7.826, 12.446], [0.942, 1.291, 5.362], [7.701, 0.554, 7.666], [5.988, 5.991, 8.66], [3.509, 1.893, 8.614], [7.178, 10.402, 11.25], [7.817, 7.793, 11.638], [4.178, 2.491, 14.13], [0.524, 9.231, 5.491], [6.664, 8.85, 11.248], [2.405, 9.145, 13.256], [0.632, 6.522, 14.821], [8.339, 3.732, 8.437], [0.04, 8.064, 14.746], [3.242, 3.494, 8.624], [4.696, 9.592, 7.18], [5.389, 7.23, 6.41], [7.774, 2.646, 6.061], [4.857, 0.524, 6.479], [4.173, 8.086, 7.088], [8.095, 5.337, 10.596], [3.883, 7.493, 8.582], [3.593, 0.827, 5.495], [8.446, 3.858, 10.041], [4.793, 6.481, 13.57], [8.903, 6.627, 11.282], [1.544, 5.079, 7.449], [6.196, 0.616, 5.581], [9.228, 1.569, 12.216], [3.121, 3.317, 15.065], [9.924, 7.298, 10.192], [0.556, 6.672, 5.723], [9.194, 0.59, 9.806], [3.558, 2.142, 12.675], [10.387, 0.167, 5.848], [2.803, 8.039, 6.227], [2.924, 4.26, 7.219], [8.238, 1.093, 10.998], [10.269, 0.291, 7.459], [4.98, 2.87, 21.631], [8.603, 0.919, 21.93], [6.129, 4.524, 22.908], [4.094, 3.359, 17.552], [1.854, 6.27, 23.885], [5.079, 6.348, 21.486], [7.672, 0.747, 18.251], [1.501, 6.294, 20.198], [3.429, 10.241, 16.482], [8.933, 0.896, 19.852], [8.464, 3.718, 17.885], [8.553, 8.087, 21.939], [9.539, 1.022, 23.663], [6.852, 1.634, 20.391], [6.645, 4.112, 19.842], [6.128, 1.024, 22.915], [8.325, 2.772, 24.009], [3.184, 8.022, 23.846], [7.017, 6.276, 22.29], [7.726, 6.407, 20.332], [9.074, 5.888, 16.131], [1.854, 9.768, 23.888], [4.139, 8.067, 22.038], [7.018, 2.773, 22.29], [0.414, 6.325, 16.965], [8.323, 6.266, 24.005], [8.324, 0.304, 15.826], [9.946, 1.369, 17.616], [6.773, 2.198, 16.236], [0.454, 7.917, 20.567], [9.541, 4.522, 23.65], [9.544, 2.787, 20.061], [4.914, 3.257, 19.46], [3.18, 1.02, 23.836], [0.103, 2.764, 22.946], [2.161, 1.35, 16.445], [7.018, 9.774, 22.293], [8.463, 4.439, 21.901], [2.594, 6.268, 22.02], [8.323, 9.768, 24.016], [0.102, 6.27, 22.949], [0.102, 9.768, 22.958], [6.127, 8.024, 22.917], [0.814, 4.517, 24.722], [4.147, 4.673, 22.094], [4.153, 1.03, 22.005], [5.969, 0.109, 19.188], [1.118, 2.846, 20.441], [9.674, 4.961, 14.156], [0.454, 4.717, 20.669], [9.54, 8.022, 23.658], [8.63, 4.623, 19.756], [3.182, 4.524, 23.834], [3.098, 7.901, 20.178], [3.824, 8.095, 16.701], [2.624, 9.821, 21.917], [7.818, 4.589, 13.679], [3.388, 4.368, 20.206], [7.794, 7.473, 16.046], [5.111, 9.79, 21.363], [0.814, 1.022, 24.732], [8.903, 7.977, 19.78], [4.301, 1.286, 19.774], [5.317, 8.626, 18.928], [2.045, 6.656, 18.269], [1.853, 2.769, 23.883], [0.813, 8.016, 24.73], [7.556, 9.596, 20.259], [1.481, 9.636, 19.982], [10.021, 9.68, 19.153], [8.237, 8.263, 17.811], [9.357, 3.071, 15.42], [8.945, 8.162, 14.54], [6.535, 0.487, 15.35], [1.743, 2.871, 18.569], [7.176, 2.865, 13.08], [4.567, 1.122, 14.991], [2.443, 3.102, 16.858], [4.732, 6.024, 18.457], [1.264, 4.496, 16.581], [9.921, 6.204, 18.818], [8.599, 2.297, 16.809], [6.831, 1.006, 13.701], [9.498, 9.868, 17.227], [0.254, 8.403, 16.38], [0.71, 0.886, 20.506], [6.2, 6.454, 15.758], [6.32, 9.148, 15.314], [2.499, 2.595, 21.977], [5.225, 0.183, 17.208], [6.038, 5.174, 14.31], [3.968, 7.548, 18.444], [2.518, 9.735, 18.284], [5.452, 3.404, 13.83], [0.197, 3.582, 13.138], [4.847, 7.762, 15.059]]}, "structure_after_r2SCAN": {"cell_angstrom": [10.5, 10.5, 30.0], "elements": "O O Si O Si Si Si O O O O Si O O O O O O O Si O Si O Si O Si Si O O Si O Si O O O O O Si O O Si O Si Si O O Si O O O O Si Si O O O Si O Si O O O O O O O O Si O Si Si O O O O O Hf O O Hf Hf Hf O O Hf O O O O O Hf O O Hf Hf Hf Hf O O O O O Hf O Hf O O O Hf O O O O O O O Hf Hf Hf Hf Hf O Hf Hf O O O O O O Hf O O Hf O O O Hf O O Hf O O O O W O Mg O W O O O W O Mg O O O O O O Mg W O O O Mg", "tags": "101011100100100101101010100100100100001110111010000001001110011101100010112121111111211222211212121111211221211222221111112121111111211112211111111111111111111111111111", "positions_angstrom": [[3.576, 1.34, 10.129], [4.858, 1.587, 7.737], [5.162, 7.094, 9.516], [4.294, 5.002, 6.815], [10.542, 2.65, 11.834], [2.833, 1.301, 11.582], [4.478, 7.268, 12.317], [9.667, 4.363, 6.22], [8.791, 8.791, 8.363], [1.343, 1.856, 11.361], [9.619, 6.216, 7.883], [8.195, 3.984, 6.84], [4.662, 6.477, 10.917], [8.882, 0.385, 5.268], [7.023, 5.058, 6.484], [9.995, 3.433, 10.502], [2.601, 3.229, 6.004], [2.729, 10.298, 12.12], [7.561, 2.588, 10.759], [2.325, 1.642, 6.104], [1.001, 9.102, 13.714], [7.65, 1.052, 6.114], [3.466, 9.371, 14.587], [9.894, 7.629, 8.619], [5.467, 8.615, 12.301], [5.708, 5.776, 7.072], [1.197, 8.036, 6.344], [9.806, 6.214, 12.56], [0.794, 8.129, 7.941], [0.125, 5.529, 6.789], [6.085, 8.409, 9.806], [8.999, 10.402, 8.369], [2.305, 1.253, 7.708], [2.966, 7.796, 12.505], [0.942, 1.291, 5.362], [7.701, 0.554, 7.666], [5.988, 5.991, 8.66], [3.509, 1.893, 8.614], [7.227, 10.373, 11.272], [7.851, 7.757, 11.631], [4.336, 2.53, 14.098], [0.524, 9.231, 5.491], [6.703, 8.824, 11.261], [2.556, 9.174, 13.252], [0.826, 6.584, 14.786], [8.339, 3.732, 8.437], [0.229, 8.122, 14.73], [3.242, 3.494, 8.624], [4.696, 9.592, 7.18], [5.389, 7.23, 6.41], [7.774, 2.646, 6.061], [4.857, 0.524, 6.479], [4.173, 8.086, 7.088], [8.172, 5.304, 10.624], [3.883, 7.493, 8.582], [3.593, 0.827, 5.495], [8.498, 3.831, 10.037], [4.906, 6.45, 13.603], [8.963, 6.616, 11.284], [1.544, 5.079, 7.449], [6.196, 0.616, 5.581], [9.296, 1.572, 12.211], [3.326, 3.378, 15.066], [9.96, 7.299, 10.186], [0.556, 6.672, 5.723], [9.215, 0.574, 9.808], [3.61, 2.147, 12.702], [10.387, 0.167, 5.848], [2.803, 8.039, 6.227], [2.924, 4.26, 7.219], [8.283, 1.07, 11.019], [10.269, 0.291, 7.459], [5.298, 3.012, 21.611], [8.936, 1.047, 21.911], [6.45, 4.668, 22.886], [4.37, 3.478, 17.531], [2.176, 6.414, 23.863], [5.402, 6.497, 21.477], [7.916, 0.904, 18.228], [1.834, 6.401, 20.186], [3.688, 10.331, 16.452], [9.219, 1.022, 19.818], [8.686, 3.804, 17.889], [8.873, 8.231, 21.917], [9.861, 1.165, 23.641], [7.177, 1.742, 20.392], [6.934, 4.244, 19.872], [6.449, 1.167, 22.894], [8.647, 2.915, 23.988], [3.505, 8.166, 23.825], [7.338, 6.42, 22.268], [8.044, 6.532, 20.328], [9.313, 5.962, 16.152], [2.176, 9.911, 23.867], [4.457, 8.21, 22.018], [7.339, 2.916, 22.269], [0.682, 6.412, 16.95], [8.645, 6.41, 23.984], [8.574, 0.408, 15.817], [10.196, 1.467, 17.621], [7.029, 2.316, 16.179], [0.764, 8.022, 20.546], [9.862, 4.666, 23.628], [9.83, 2.918, 20.056], [5.201, 3.418, 19.439], [3.501, 1.163, 23.814], [0.424, 2.907, 22.925], [2.427, 1.435, 16.514], [7.339, 9.917, 22.272], [8.783, 4.575, 21.884], [2.918, 6.414, 22.011], [8.644, 9.911, 23.994], [0.423, 6.413, 22.928], [0.423, 9.911, 22.936], [6.448, 8.167, 22.895], [1.136, 4.66, 24.701], [4.477, 4.82, 22.084], [4.479, 1.18, 21.986], [6.243, 0.224, 19.173], [1.381, 2.956, 20.466], [9.848, 5.002, 14.15], [0.772, 4.848, 20.685], [9.861, 8.166, 23.637], [8.921, 4.742, 19.732], [3.503, 4.667, 23.813], [3.407, 8.012, 20.164], [4.143, 8.217, 16.665], [2.938, 9.952, 21.894], [7.987, 4.598, 13.747], [3.716, 4.547, 20.193], [8.023, 7.522, 16.075], [5.429, 9.935, 21.339], [1.135, 1.166, 24.71], [9.213, 8.098, 19.757], [4.615, 1.43, 19.756], [5.595, 8.75, 18.916], [2.333, 6.788, 18.239], [2.175, 2.912, 23.861], [1.134, 8.16, 24.708], [7.861, 9.723, 20.234], [1.773, 9.747, 19.972], [10.322, 9.791, 19.123], [8.502, 8.374, 17.811], [9.636, 3.154, 15.436], [9.13, 8.215, 14.557], [6.777, 0.568, 15.362], [2.035, 3.0, 18.609], [7.343, 2.906, 13.064], [4.78, 1.189, 14.978], [2.706, 3.198, 16.876], [5.028, 6.157, 18.408], [1.52, 4.584, 16.589], [10.208, 6.306, 18.794], [8.841, 2.386, 16.807], [7.025, 1.049, 13.693], [9.783, 9.958, 17.192], [0.502, 8.484, 16.349], [0.995, 0.993, 20.511], [6.429, 6.528, 15.724], [6.557, 9.239, 15.315], [2.821, 2.743, 21.959], [5.496, 0.287, 17.182], [6.194, 5.18, 14.349], [4.246, 7.673, 18.41], [2.819, 9.806, 18.278], [5.595, 3.436, 13.734], [0.284, 3.608, 13.071], [5.109, 7.844, 14.996]]}, "run_times": ["melt and quench of 2 cells with the learned potential PET-MAD, 64 runs (168 atoms): 2,163 to 6,279 s each on 4 vCPUs (AMD EPYC, Intel Xeon).", "r²SCAN relaxation, 128 runs (168 atoms): 108 to 1,215 s each on 16 vCPUs (AMD EPYC, Intel Xeon).", "HSE06 single point, 4 runs (168 atoms): 489 to 774 s each on 16 vCPUs (AMD EPYC)."]}